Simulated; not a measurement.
{"material": "amorphous SiO₂/largely crystalline HfO₂ with an oxide layer of 50% Li and 50% Sn, at 3.6×10¹⁴ cations/cm²", "family": "thinner and thicker dipole layers between amorphous silica and largely crystalline hafnia", "design": {"dopant": "Sn", "codopant": "Li", "share": 50, "cations": 4}, "added_cations_1e14_per_cm2": {"Li": 1.81, "Sn": 1.81}, "method": "Learned potentials made this structure. NEP89 quenched the two films, and PET-MAD relaxed them, and then, with every mass set to 25 u, melted the middle of the stack at 5000 K, held it at 3200 K for 4.5 ps, cooled it to 1400 K in 9 ps and then to 100 K, and relaxed it. r²SCAN at 500 eV (PAW, Γ point, dipole correction) then relaxed it for up to 12 steps, towards 0.12 eV/Å. Atoms tagged 0 stayed where the potentials put them, and those tagged 2 moved as one body. The undoped stacks' and crystalline oxides' values were calculated beforehand in the DFT code, with the same PAW files. A threshold shift is the vacuum step of a blank, which is the same stack with a layer of HfO₂, less this stack's. The blank's layer has as many cations as this one. What HSE06 adds to the blank is taken from a blank with eight. No cell was tested for whether bonds still join the silica to the hafnia.", "check_against_measurements": "At this dose the method failed its check. With La, Al and Y, mean shifts from the blank were 0.165 V off, where predicting no shift gives 0.166, though the three came out in the measured order. From the stack with no layer, which wasn't the check's zero, they were 0.05 V off. The measured values were interpolated or scaled from other doses, and the other elements and quantities are unchecked at this one. No measured shift was compared for Li. No measured shift was compared for Sn.", "limits": "There is no silicon channel, gate metal or fixed charge, and the layer was put at the interface by hand. The potentials have no explicit long-range electrostatics. PET-MAD's energies favour large dipoles more than r²SCAN's do, so it probably exaggerates differences between layers. The slab's free faces can set its gap. The melt's height is fixed by an assumed volume for each oxide, which the added thickness mostly repeats.", "note": "This is one small glass. Its step scatters from glass to glass by 0.6 to 1.2 V, depending on the layer, so only the mean of many is a prediction. A state's shares are as the DFT code divides it among the atoms, and another division would give other shares.", "zero_of_the_shifts": "The blank only adds HfO₂ to HfO₂, which should shift nothing, yet its vacuum step lies 0.21 ± 0.05 V from that of the stack with no layer, for an unknown cause. So the zero of these shifts is unsure by about that much, and those from the blank were mostly more negative than the measured ones.", "threshold_shift_of_all_cells_V": {"mean": -0.306, "standard_error": 0.077, "cells": 124, "mean_from_the_stack_with_no_layer": -0.094}, "r2SCAN": {"vacuum_step_hafnia_less_silica_eV": -0.47, "slab_gap_eV": 0.77, "highest_filled_state_shares": {"O": 0.93, "Si": 0.0, "Hf": 0.06, "Sn": 0.0, "Li": 0.01}, "lowest_empty_state_shares": {"O": 0.51, "Si": 0.03, "Hf": 0.01, "Sn": 0.45, "Li": 0.0}, "threshold_shift_V": -0.932, "largest_force_left_eV_per_angstrom": 1.136, "dopants": {"Li": {"effective_coordination_number": 3.35, "oxygen_bond_angstrom": 2.031, "share_of_its_oxygens_on_Si": 0.5, "share_of_its_oxygens_on_Hf": 0.62}, "Sn": {"effective_coordination_number": 4.63, "oxygen_bond_angstrom": 2.008, "share_of_its_oxygens_on_Si": 0.3, "share_of_its_oxygens_on_Hf": 0.8}}, "Si_O_Si_bridges": 45, "oxygens_on_one_Si": 7, "O_O_bonds": 0}, "structure_from_the_learned_potentials": {"cell_angstrom": [10.5, 10.5, 27.0], "elements": "O O O Si O Si Si Si Si O O O Si O O Si O O Si O Si O O Si O Si O Si O Si O O O O O Si O O Si O Si O O O O O O Si O O O O O O O Si O Si Si Si Si O Si O O O O O Si O O O O Hf O Hf Hf O O O O O O O O O Hf Hf O O O Hf O Hf O O O O Hf O Hf O O O Hf O Hf Hf O O O O Hf Hf Hf O Hf Hf O Hf O O O Hf Hf Hf O O O Hf O Hf O O O O O O O O Hf O O O Sn O Li O O Sn O Li O", "tags": "101001111001011111000011000010001111110101010010000100011110101101010100221221221222211121211122222122112111212212211112111122121221112121111222111111111", "positions_angstrom": [[1.984, 5.206, 10.467], [8.64, 5.703, 7.34], [2.369, 9.848, 8.808], [5.654, 4.928, 6.53], [6.681, 10.021, 8.639], [5.837, 0.891, 9.001], [10.325, 3.925, 13.237], [1.156, 5.976, 11.693], [1.352, 4.679, 9.024], [6.353, 4.644, 7.976], [8.553, 8.902, 7.221], [0.722, 2.594, 13.284], [1.719, 0.686, 8.32], [8.276, 0.376, 12.098], [10.201, 6.433, 11.103], [9.564, 0.191, 11.103], [4.353, 0.756, 9.657], [0.577, 0.374, 11.952], [2.967, 1.622, 5.751], [2.766, 3.223, 5.44], [8.082, 9.222, 8.719], [2.188, 3.916, 7.809], [8.454, 7.803, 9.532], [1.594, 1.33, 12.803], [8.873, 7.211, 5.192], [7.969, 4.474, 8.186], [9.904, 9.843, 5.18], [2.728, 4.519, 6.394], [9.435, 3.939, 11.893], [0.227, 0.651, 5.721], [0.451, 7.987, 6.562], [4.494, 1.259, 5.258], [9.562, 1.777, 10.493], [9.138, 10.179, 9.516], [8.168, 4.171, 9.738], [2.344, 8.322, 9.162], [1.821, 1.666, 9.595], [4.727, 7.115, 12.446], [8.563, 2.838, 5.798], [2.914, 1.676, 11.893], [8.208, 5.837, 5.769], [6.645, 1.478, 10.302], [2.876, 1.287, 7.346], [3.955, 3.277, 10.061], [8.455, 3.114, 7.412], [5.592, 3.574, 5.664], [0.933, 5.108, 13.018], [9.53, 8.482, 6.008], [0.432, 0.506, 7.337], [6.58, 5.996, 5.721], [1.726, 0.815, 5.059], [0.792, 8.161, 9.613], [4.114, 5.325, 6.655], [0.811, 6.047, 8.348], [7.326, 1.817, 5.383], [9.874, 7.865, 10.397], [3.339, 9.391, 12.616], [3.299, 1.849, 10.321], [3.474, 7.977, 11.911], [1.43, 6.865, 7.096], [6.833, 1.047, 11.909], [1.761, 5.754, 5.945], [9.431, 3.34, 10.417], [0.111, 3.778, 9.396], [8.563, 4.352, 5.113], [1.997, 7.263, 12.214], [5.712, 1.647, 7.497], [3.465, 7.968, 10.26], [5.797, 2.002, 5.926], [9.797, 8.977, 11.556], [2.737, 7.598, 7.726], [9.898, 2.016, 5.417], [8.175, 3.044, 20.127], [9.649, 10.043, 21.512], [5.772, 0.007, 12.559], [9.65, 3.043, 21.512], [1.811, 8.292, 20.409], [3.957, 4.903, 15.139], [0.444, 4.791, 21.88], [2.924, 6.542, 20.124], [1.708, 8.333, 18.339], [5.645, 6.544, 19.93], [8.503, 1.294, 21.94], [3.252, 4.793, 21.938], [8.173, 6.546, 20.128], [9.374, 4.175, 14.478], [5.501, 3.245, 14.078], [0.128, 2.831, 17.766], [0.444, 8.293, 21.882], [6.88, 8.326, 18.312], [5.644, 10.043, 19.931], [5.577, 3.216, 17.786], [6.682, 4.974, 14.081], [8.05, 4.825, 15.794], [0.398, 3.042, 19.924], [5.692, 1.292, 21.887], [2.926, 3.043, 20.124], [8.504, 8.295, 21.941], [4.398, 3.042, 21.514], [3.844, 10.356, 16.846], [7.062, 1.294, 20.416], [3.251, 1.294, 21.937], [4.391, 1.59, 14.721], [1.432, 9.842, 16.212], [7.063, 4.794, 20.414], [4.342, 5.075, 17.87], [5.828, 6.604, 17.821], [0.246, 10.004, 17.831], [0.395, 10.042, 19.925], [6.497, 3.254, 15.998], [0.396, 6.543, 19.925], [8.505, 4.796, 21.94], [4.644, 10.135, 14.118], [7.06, 8.294, 20.417], [1.814, 4.791, 20.409], [1.599, 1.253, 18.235], [2.762, 4.616, 16.713], [2.617, 1.275, 16.099], [8.942, 3.507, 17.094], [4.395, 10.042, 21.515], [4.476, 8.088, 17.719], [9.59, 1.065, 17.507], [1.278, 4.737, 18.262], [5.096, 6.247, 14.269], [1.812, 1.293, 20.408], [9.649, 6.543, 21.512], [9.691, 8.384, 17.846], [5.693, 4.792, 21.884], [6.868, 4.817, 18.299], [4.396, 6.542, 21.514], [5.648, 3.042, 19.93], [0.254, 6.714, 17.751], [1.901, 6.571, 16.452], [4.034, 8.118, 14.924], [3.251, 8.293, 21.936], [3.779, 2.734, 17.085], [0.444, 1.294, 21.88], [6.482, 1.305, 18.129], [6.392, 6.467, 15.947], [6.102, 9.904, 15.586], [5.753, 9.88, 17.499], [2.923, 10.043, 20.125], [8.172, 10.044, 20.128], [5.692, 8.293, 21.889], [2.876, 8.409, 16.584], [2.131, 0.673, 14.183], [0.98, 9.087, 12.593], [4.524, 4.429, 12.793], [6.673, 2.405, 12.776], [5.003, 4.834, 10.858], [9.34, 6.084, 16.6], [8.003, 1.827, 16.85], [1.414, 3.033, 16.194]]}, "structure_after_r2SCAN": {"cell_angstrom": [10.5, 10.5, 27.0], "elements": "O O O Si O Si Si Si Si O O O Si O O Si O O Si O Si O O Si O Si O Si O Si O O O O O Si O O Si O Si O O O O O O Si O O O O O O O Si O Si Si Si Si O Si O O O O O Si O O O O Hf O Hf Hf O O O O O O O O O Hf Hf O O O Hf O Hf O O O O Hf O Hf O O O Hf O Hf Hf O O O O Hf Hf Hf O Hf Hf O Hf O O O Hf Hf Hf O O O Hf O Hf O O O O O O O O Hf O O O Sn O Li O O Sn O Li O", "tags": "101001111001011111000011000010001111110101010010000100011110101101010100221221221222211121211122222122112111212212211112111122121221112121111222111111111", "positions_angstrom": [[2.069, 5.316, 10.512], [8.64, 5.703, 7.34], [2.377, 9.87, 8.856], [5.654, 4.928, 6.53], [6.681, 10.021, 8.639], [5.871, 0.901, 8.992], [10.261, 3.907, 13.218], [1.016, 6.072, 11.726], [1.348, 4.681, 8.996], [6.353, 4.644, 7.976], [8.553, 8.902, 7.221], [0.755, 2.662, 13.048], [1.719, 0.686, 8.32], [8.372, 0.431, 12.117], [10.14, 6.44, 11.016], [9.584, 0.208, 11.054], [4.359, 0.821, 9.613], [0.626, 0.364, 11.769], [2.967, 1.622, 5.751], [2.766, 3.223, 5.44], [8.082, 9.222, 8.719], [2.188, 3.916, 7.809], [8.39, 7.816, 9.544], [1.556, 1.323, 12.698], [8.873, 7.211, 5.192], [7.969, 4.474, 8.186], [9.904, 9.843, 5.18], [2.728, 4.519, 6.394], [9.295, 3.951, 11.932], [0.227, 0.651, 5.721], [0.451, 7.987, 6.562], [4.494, 1.259, 5.258], [9.54, 1.794, 10.428], [9.173, 10.156, 9.493], [8.194, 4.192, 9.726], [2.285, 8.34, 9.132], [1.8, 1.705, 9.562], [4.466, 6.673, 12.159], [8.563, 2.838, 5.798], [2.931, 1.651, 11.843], [8.208, 5.837, 5.769], [6.648, 1.402, 10.341], [2.876, 1.287, 7.346], [3.866, 3.335, 9.971], [8.455, 3.114, 7.412], [5.592, 3.574, 5.664], [0.848, 5.143, 12.996], [9.53, 8.482, 6.008], [0.432, 0.506, 7.337], [6.58, 5.996, 5.721], [1.726, 0.815, 5.059], [0.735, 8.174, 9.552], [4.114, 5.325, 6.655], [0.811, 6.047, 8.348], [7.326, 1.817, 5.383], [9.825, 7.918, 10.371], [3.514, 9.242, 12.692], [3.27, 1.82, 10.277], [3.379, 7.92, 11.879], [1.43, 6.865, 7.096], [6.856, 0.926, 11.938], [1.761, 5.754, 5.945], [9.391, 3.35, 10.461], [0.193, 3.853, 9.619], [8.563, 4.352, 5.113], [1.864, 7.351, 12.23], [5.712, 1.647, 7.497], [3.376, 7.938, 10.246], [5.797, 2.002, 5.926], [9.777, 8.973, 11.569], [2.737, 7.598, 7.726], [9.898, 2.016, 5.417], [8.109, 2.749, 20.035], [9.583, 9.748, 21.42], [5.942, -0.249, 12.58], [9.585, 2.748, 21.42], [1.746, 7.998, 20.317], [4.08, 4.649, 15.217], [0.379, 4.496, 21.788], [2.859, 6.248, 20.032], [1.668, 8.048, 18.221], [5.58, 6.25, 19.838], [8.438, 0.999, 21.848], [3.187, 4.498, 21.846], [8.107, 6.251, 20.036], [9.393, 4.034, 14.516], [5.433, 2.978, 14.185], [0.077, 2.522, 17.675], [0.378, 7.999, 21.791], [6.8, 8.011, 18.221], [5.579, 9.748, 19.839], [5.509, 2.909, 17.745], [6.639, 4.702, 14.031], [8.005, 4.552, 15.845], [0.332, 2.747, 19.832], [5.627, 0.998, 21.795], [2.861, 2.748, 20.032], [8.438, 8.0, 21.849], [4.333, 2.747, 21.422], [3.898, 9.999, 16.494], [6.996, 0.999, 20.324], [3.186, 0.999, 21.845], [4.333, 1.264, 14.567], [1.421, 9.517, 16.063], [6.998, 4.499, 20.322], [4.247, 4.733, 17.89], [5.7, 6.298, 17.79], [0.206, 9.693, 17.734], [0.33, 9.747, 19.833], [6.47, 2.903, 15.948], [0.33, 6.249, 19.833], [8.439, 4.501, 21.848], [4.904, 9.861, 14.24], [6.994, 8.0, 20.325], [1.748, 4.496, 20.317], [1.597, 0.941, 18.076], [2.703, 4.309, 16.687], [2.531, 0.978, 15.996], [8.883, 3.183, 17.047], [4.33, 9.748, 21.423], [4.396, 7.809, 17.631], [9.572, 0.758, 17.392], [1.234, 4.446, 18.16], [5.144, 5.994, 14.344], [1.747, 0.998, 20.316], [9.583, 6.249, 21.42], [9.642, 8.101, 17.738], [5.627, 4.497, 21.792], [6.806, 4.522, 18.152], [4.33, 6.247, 21.422], [5.582, 2.747, 19.838], [0.218, 6.445, 17.685], [1.891, 6.27, 16.327], [4.155, 7.802, 14.817], [3.185, 7.998, 21.844], [3.757, 2.413, 16.934], [0.378, 0.999, 21.788], [6.411, 1.007, 18.067], [6.381, 6.197, 15.927], [6.335, 9.703, 15.642], [5.717, 9.578, 17.512], [2.858, 9.748, 20.033], [8.107, 9.749, 20.036], [5.626, 7.998, 21.798], [2.837, 8.104, 16.462], [1.842, 0.593, 14.087], [0.83, 9.221, 12.851], [4.302, 4.168, 12.918], [6.566, 2.24, 12.815], [3.946, 4.796, 11.236], [9.294, 5.8, 16.594], [7.933, 1.445, 16.774], [1.375, 2.76, 16.094]]}, "run_times": ["melt and quench of 2 cells with the learned potential PET-MAD, 64 runs (153 atoms): 2,410 to 6,810 s each on 4 vCPUs (AMD EPYC, Intel Xeon).", "r²SCAN relaxation, 128 runs (153 atoms): 100 to 807 s each on 16 vCPUs (AMD EPYC, Intel Xeon).", "HSE06 single point, 4 runs (153 atoms): 536 to 932 s each on 16 vCPUs (AMD EPYC, Intel Xeon)."]}